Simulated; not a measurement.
{"series": "infrared bands: dissociative adsorption, as the crystal changes (reaction: GeH₄(g) → GeH₃* + H*; face: (110); cover of the other sites: H; site: two bonded surface atoms)", "what_changes": "the crystal", "about": "These values are gathered from the members' own records, and the series may have further members that aren't given here. A pair of members is compared in the methods that have both. The methods disagree on it if two put it in opposite orders, each by more than any stated margin, and it's otherwise too close to tell if one is within that margin. Signs are counted likewise. A percentage is null where the mean size is within the margin. Agreement between methods doesn't show that they're right.", "quantities": [{"quantity": "the harmonic wavenumber of the mean M–H stretch of MH₃, after the step, in cm⁻¹", "methods_and_checks": ["Plane-wave PAW DFT on slabs in VASP 6.6.1, with each method's force constants at its own minimum, for the atoms around the named group alone. In the quantity's name, M stands for an added group's central atom, A for one of the face's own atoms other than C, N, O or a chalcogen, and Hal for a halogen. A mean is over r²SCAN+rVV10's modes of that motion, by our code's assignment, whatever their phase or intensity, so neither it nor a highest mode need be where a member's band peaks. The other methods' modes are matched to those. Anharmonicity, which these values lack, lowers a stretch of H by about 4%, or more if it's hydrogen-bonded. Against 31 measured bands of groups on semiconductors, r²SCAN+rVV10's wavenumbers (with anharmonicity for stretches of H, and otherwise harmonic) are a median 0.6% off, or 12 cm⁻¹, with 12 too high. 30 are within 6%, and the worst is 7% off. Of 23 differences of 20 cm⁻¹ or more between like bands, 23 have the right sign, and their median error is 30%. That passed our marks, which were a median of 2.5%, nine in ten within 6%, four signs in five, and differences to 50%."], "members": [{"member": "Ge, at two bonded surface atoms (bare Ge and bare Ge)", "note": "Here it's the mean Ge–H stretch of GeH₃ on Ge.", "r²SCAN+rVV10": 2134.0, "rev-vdW-DF2": 2056.0, "PBEsol": 2069.0}, {"member": "Si, at two bonded surface atoms (bare Si and bare Si)", "note": "Here it's the mean Ge–H stretch of GeH₃ on Si.", "r²SCAN+rVV10": 2136.0, "rev-vdW-DF2": 2057.0, "PBEsol": 2074.0}], "agreement": {"margin": 10.0, "all methods": {"on_each_member's_sign": {"agree": 2, "disagree": 0}, "on_each_pair's_order": {"agree": 0, "disagree": 0, "too_close_to_tell": 1}}, "rev-vdW-DF2 against r²SCAN+rVV10": {"on_each_member's_sign": {"agree": 2, "disagree": 0}, "on_each_pair's_order": {"agree": 0, "disagree": 0, "too_close_to_tell": 1}, "mean_difference": -78.5, "mean_absolute_difference_as_percent_of_the_mean_size": 3.7, "mean_absolute_difference_in_changes_between_members_as_percent_of_their_mean_size": null}, "PBEsol against r²SCAN+rVV10": {"on_each_member's_sign": {"agree": 2, "disagree": 0}, "on_each_pair's_order": {"agree": 0, "disagree": 0, "too_close_to_tell": 1}, "mean_difference": -63.5, "mean_absolute_difference_as_percent_of_the_mean_size": 3.0, "mean_absolute_difference_in_changes_between_members_as_percent_of_their_mean_size": null}}}, {"quantity": "the harmonic wavenumber of the mean umbrella of MH₃, after the step, in cm⁻¹", "methods_and_checks": ["Plane-wave PAW DFT on slabs in VASP 6.6.1, with each method's force constants at its own minimum, for the atoms around the named group alone. In the quantity's name, M stands for an added group's central atom, A for one of the face's own atoms other than C, N, O or a chalcogen, and Hal for a halogen. A mean is over r²SCAN+rVV10's modes of that motion, by our code's assignment, whatever their phase or intensity, so neither it nor a highest mode need be where a member's band peaks. The other methods' modes are matched to those. Anharmonicity, which these values lack, lowers a stretch of H by about 4%, or more if it's hydrogen-bonded. Against 31 measured bands of groups on semiconductors, r²SCAN+rVV10's wavenumbers (with anharmonicity for stretches of H, and otherwise harmonic) are a median 0.6% off, or 12 cm⁻¹, with 12 too high. 30 are within 6%, and the worst is 7% off. Of 23 differences of 20 cm⁻¹ or more between like bands, 23 have the right sign, and their median error is 30%. That passed our marks, which were a median of 2.5%, nine in ten within 6%, four signs in five, and differences to 50%."], "members": [{"member": "Ge, at two bonded surface atoms (bare Ge and bare Ge)", "note": "Here it's the mean umbrella of GeH₃ on Ge.", "r²SCAN+rVV10": 768.0, "rev-vdW-DF2": 739.0, "PBEsol": 726.0}, {"member": "Si, at two bonded surface atoms (bare Si and bare Si)", "note": "Here it's the mean umbrella of GeH₃ on Si.", "r²SCAN+rVV10": 785.0, "rev-vdW-DF2": 757.0, "PBEsol": 739.0}], "agreement": {"margin": 10.0, "all methods": {"on_each_member's_sign": {"agree": 2, "disagree": 0}, "on_each_pair's_order": {"agree": 1, "disagree": 0}}, "rev-vdW-DF2 against r²SCAN+rVV10": {"on_each_member's_sign": {"agree": 2, "disagree": 0}, "on_each_pair's_order": {"agree": 1, "disagree": 0}, "mean_difference": -28.5, "mean_absolute_difference_as_percent_of_the_mean_size": 3.7, "mean_absolute_difference_in_changes_between_members_as_percent_of_their_mean_size": 5.9}, "PBEsol against r²SCAN+rVV10": {"on_each_member's_sign": {"agree": 2, "disagree": 0}, "on_each_pair's_order": {"agree": 1, "disagree": 0}, "mean_difference": -44.0, "mean_absolute_difference_as_percent_of_the_mean_size": 5.7, "mean_absolute_difference_in_changes_between_members_as_percent_of_their_mean_size": 23.5}}}]}